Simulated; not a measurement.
{"formula": "C17H13ClN2O", "space_group": "P-1", "property": "effective masses", "method": {"name": "r²SCAN+rVV10 without spin–orbit coupling or phonons, as the bare bands' conductivity masses, averaged over each edge's carriers at 300 K", "program": "The DFT code and BoltzTraP2 26.3.1"}, "notes": ["A carrier's mass is the harmonic mean over directions.", "The distance to the next band is the least at one k-point, among the states within 0.1 eV of the edge.", "A density-of-states mass gives the effective density of states at 300 K, and can lie under the conductivity mass where a band isn't parabolic.", "Coordinates of k are in the reciprocal axes of the conventional cell.", "The remaining notes are on the crystal's structure and ground state.", "In a crystal of molecules, the gap in r²SCAN+rVV10 was typically 35 to 45% narrower than by G₀W₀ in our tests."], "structure": {"cell": {"a": 7.511, "b": 8.641, "c": 11.752, "alpha": 103.24, "beta": 93.16, "gamma": 106.31}, "sites": [["C", "2i", 0.0097, 0.1429, 0.1606], ["C", "2i", 0.017, 0.0075, 0.2096], ["C", "2i", 0.119, 0.0506, 0.7192], ["C", "2i", 0.0985, 0.3432, 0.5239], ["C", "2i", 0.1038, 0.436, 0.638], ["C", "2i", 0.142, 0.7898, 0.8187], ["C", "2i", 0.1497, 0.2018, 0.0919], ["C", "2i", 0.1616, 0.9341, 0.1852], ["C", "2i", 0.2605, 0.9803, 0.6991], ["C", "2i", 0.2513, 0.2922, 0.4887], ["C", "2i", 0.2732, 0.8508, 0.7498], ["C", "2i", 0.2645, 0.4804, 0.7187], ["C", "2i", 0.2673, 0.564, 0.8432], ["C", "2i", 0.2876, 0.127, 0.0696], ["C", "2i", 0.293, 0.9915, 0.1158], ["C", "2i", 0.4104, 0.3387, 0.5698], ["C", "2i", 0.4208, 0.4343, 0.6834], ["H", "2i", 0.018, 0.5291, 0.3346], ["H", "2i", -0.0264, 0.3075, 0.4613], ["H", "2i", 0.1094, 0.1514, 0.6813], ["H", "2i", 0.1488, 0.3067, 0.0562], ["H", "2i", 0.1497, 0.6948, 0.9631], ["H", "2i", 0.1663, 0.8309, 0.2224], ["H", "2i", 0.2469, 0.2177, 0.4003], ["H", "2i", 0.3663, 0.0257, 0.6455], ["H", "2i", 0.3902, 0.8016, 0.7367], ["H", "2i", 0.3922, 0.1724, 0.0153], ["H", "2i", 0.4021, 0.9331, 0.0974], ["H", "2i", 0.4603, 0.5782, 0.0767], ["H", "2i", 0.4519, 0.5281, 0.256], ["O", "2i", 0.3613, 0.6089, 0.0356], ["N", "2i", 0.1582, 0.6661, 0.8753], ["N", "2i", 0.3645, 0.5234, 0.9194], ["Cl", "2i", 0.3993, 0.7279, 0.4713]], "relaxed_in": "r²SCAN+rVV10", "starting_structure": "a measured one from the Crystallography Open Database"}, "values": {"electron_mass_mₑ": 3.3, "electron_masses_by_direction_mₑ": {"at 4° from [1−1−1]": 1.5, "at 26° from the normal to the bc plane": 4.4, "at 22° from [01−1]": 30}, "electron_density_of_states_mass_mₑ": 4.2, "effective_density_of_conduction_states_at_300_K_per_cm3": 2.1e+20, "conduction_bottom_at": "zone-boundary point k = (0, 0, 0.5)", "distance_to_the_next_conduction_band_eV": 0.07, "hole_mass_mₑ": 6.2, "hole_masses_by_direction_mₑ": {"at 5° from b": 3.9, "at 8° from the normal to the bc plane": 5.0, "at 3° from the normal to the ab plane": 34}, "hole_density_of_states_mass_mₑ": 5.4, "effective_density_of_valence_states_at_300_K_per_cm3": 3.2e+20, "valence_top_at": "zone-boundary point k = (0.5, −0.5, 0.5)", "distance_to_the_next_valence_band_eV": 0.13}, "ground_state": {"method": "r²SCAN+rVV10", "program": "dft", "energy_above_hull_meV_per_atom": 274, "magnetic_order": "none"}, "notes_on_the_results": {"notes": ["The remaining notes are on the crystal's structure and ground state.", "Its volume ends 5% smaller than in the measured structure from which it began. The calculation leaves out thermal and zero-point expansion."], "on_the_method": {"known_error": "We have no test on crystals of molecules or on bands as narrow as its electrons' and holes', whose masses depend strongly on the functional, and whose real carriers often hop as small polarons."}}, "run_times": {"this_property": ["r²SCAN+rVV10 single point with band energies, 5 runs (68 atoms, 18 k-points): from 18 s (bands at 46 k-points) to 63 s (bands at 320 k-points) on 16 vCPUs, summing to 4.0 min.", "BoltzTraP2, band interpolation and Boltzmann transport (68 atoms, 5 bands, 566 irreducible k-points): 4 s on 4 vCPUs (AMD EPYC).", "Together these used 64 vCPU-minutes."]}}